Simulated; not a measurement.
{"property": "local vibrational modes of a defect", "host": "germanium", "formula": "Ge", "defect": "Al on a site of Ge paired with As on a site of Ge", "symbol": "Al_Ge–As_Ge", "charge": "0", "space_group_of_the_host": "Fd-3m", "series": ["Local modes of Al on a site of Ge paired with another defect, in germanium", "Local modes of Al_Ge–As_Ge in germanium, by charge", "Local modes of Al_Ge–As_Ge(0) across hosts"], "method": "Every value is calculated by DFT, and not measured, in the plane-wave PAW program VASP 6.6.1, and is in the meta-GGA r²SCAN unless it's under another method's name. The cell has 64 sites, on the measured lattice (at 298 K, doi:10.1107/S0021889875010965), with a shifted 2×2×2 k-mesh, a cutoff of 500 eV and the PAW files Al, As_GW and Ge_d. Each run began with a rough one in PBEsol. The form and spin that it starts from were the lowest at this charge in HSE06, in a search of many sites, shapes and spins in our DFT code, on an earlier build, in which this charge is stable for some Fermi levels. That leaves out states whose carrier spreads into the host's bands. Such a search misses a lower form in about 4% of cases. r²SCAN relaxed that start, and moved the light atom (Al#1) by ±0.02 Å along three axes. The other force constants began as the perfect supercell's in r²SCAN, with guessed springs for new bonds. Those that a local mode needs were then calculated, by further moves along it, until at least 95% of it lay along calculated moves. That analysis is by our own code. To compare methods, r²SCAN, the screened hybrid HSE06 and the GGAs PBEsol and RPBE were each set to relax the defect in a cell of 64 sites with one k-point, and to move it there along the highest of those modes, up to three (only the highest of a degenerate set), allowing for a small change in their shape. All keep that one lattice. Each method's own would change its values. There is no dispersion term, spin–orbit coupling, temperature or zero-point expansion of the lattice.", "lab_check": "For modes of heavier atoms, r²SCAN passed a check against 45 measured lines in semiconductors, with none in an oxide. It found no mode for one. Its harmonic values of the rest were 2.0% off on average and 9% at worst, and its changes between defects in one host were 8% off, with the right sign in 269 of the 270 that were over 3%. HSE06 was about 2% off, and PBEsol and RPBE 3 to 4% too low. Over both H and heavier atoms, 45 isotope shifts were 4.6% off. Most of the measured lines were read in abstracts, reviews and tables, and no mode in a gap of the host's bands was among them.", "known_error": "No larger cell was tried in this host. In silicon, a cell of this size with this k-mesh mostly gave wavenumbers up to 3% lower than one of 216 sites, and another structure for H beside Pt or Ag. Harder PAW files at 950 eV changed 115 defects' modes by 0.5% on average and 7% at most. Moving every atom changed three defects' by at most 0.2%. A mode near a band's edge can count as local in one cell and not in another, and one can be missed if it's weakly localised, above all in a gap, or if it lies mostly on a displaced neighbour. Under 1,000 cm⁻¹ HSE06's values, which come from its forces, are now and then rough. ", "definitions": "A local mode here lies outside the perfect crystal's phonon bands (over 1% above their top, or in a gap and 2.5% clear of them), and has at least 30% of its kinetic energy on the light atoms and their neighbours. The defect's other atoms may have modes of their own, which are given apart, and only where they were calculated and lie over 2% above the bands. The point group is that of the atoms within about 3 Å of the defect, to 0.05 Å. Modes that it makes degenerate are given as one, at their mean, since the cell's shape and its k-points can split them, and can lower the point group too. Wavenumbers are harmonic unless they're called anharmonic, and are for each element's commonest isotope. Whether a mode shows in infrared absorption or Raman scattering isn't calculated. A light atom's force constants and own wavenumbers are with every other atom held, along its three principal axes, and aren't lines of a spectrum. Its quartiles are those of the wavenumbers among which its kinetic energy along that axis is shared once all atoms move. Inside the host's bands these are rough, since they rest mostly on the perfect crystal's force constants, and are no sharp lines. A small v is a vacancy.", "structure_in_r²SCAN": {"shape": "One Al lies on a 4-fold site of Ge, with 3 Ge at 2.44 Å and 1 As at 2.48 Å. One As lies on a 4-fold site of Ge, with 1 Al at 2.48 Å and 3 Ge at 2.48 Å. Those two atoms are 2.48 Å apart.", "point_group": "C3v", "atoms_Å": {"Al#1": "0.000 0.000 0.000", "Ge#2": "1.400 1.423 1.403", "Ge#3": "1.400 -1.403 -1.423", "Ge#4": "-1.424 -1.402 1.402", "As#5": "-1.435 1.432 -1.431"}, "largest_force_left_eV/Å": 0.006}, "electrons_in_r²SCAN": {"net_spin_μB": 0, "least_gap_within_one_spin_at_the_k_point_eV": 0.87, "energies_of_other_net_spins_above_it_unrelaxed_with_64_sites_and_one_k_point_eV": {"2 μB": 0.81}}, "top_of_the_host's_phonon_bands_in_r²SCAN": "297 cm⁻¹, from the force constants of a perfect cell of 216 sites.", "local_modes": [{"r²SCAN_wavenumber_cm⁻¹": 381, "degeneracy": 2, "split_in_this_cell_into_cm⁻¹": [381, 380], "lies": "28% above the host's phonon bands", "shares_of_its_kinetic_energy": {"Al#1": 0.76, "Ge#2": 0.07, "Ge#3": 0.07, "Ge#4": 0.07}, "by_method_with_64_sites_and_one_k_point_cm⁻¹": {"r²SCAN": 386, "HSE06": 388, "PBEsol": 377, "RPBE": 390}, "methods'_range_as_%_of_their_mean": 3.3}, {"r²SCAN_wavenumber_cm⁻¹": 347, "degeneracy": 1, "lies": "17% above the host's phonon bands", "motion": "It mainly stretches As#5–Al#1.", "shares_of_its_kinetic_energy": {"Al#1": 0.73, "As#5": 0.14, "Ge#4": 0.03, "Ge#2": 0.03, "Ge#3": 0.03}, "moves_for_a_longest_of_1": {"Al#1": "0.57 -0.58 0.58", "Ge#2": "-0.08 -0.06 -0.08", "Ge#3": "-0.08 0.08 0.06", "Ge#4": "0.06 0.08 -0.08", "As#5": "-0.15 0.15 -0.15"}, "changes_of_bonds_with_those_moves": {"Al#1–Ge#3": -0.45, "Al#1–Ge#2": -0.45, "Al#1–Ge#4": -0.46, "Al#1–As#5": 1.26}, "direction_of_Al#1's_move": "0° from a ⟨111⟩ direction", "by_method_with_64_sites_and_one_k_point_cm⁻¹": {"r²SCAN": 347, "HSE06": 349, "PBEsol": 342, "RPBE": 353}, "methods'_range_as_%_of_their_mean": 3.2}], "light_atoms_in_r²SCAN": [{"atom": "Al#1", "neighbours_Å": {"Ge#3": 2.44, "Ge#2": 2.44, "Ge#4": 2.441, "As#5": 2.482}, "principal_axes": [{"axis": "0.05 0.73 0.68", "force_constant_eV/Å²": 11.5, "own_wavenumber_cm⁻¹": 341, "quartiles_cm⁻¹": [380, 380, 380]}, {"axis": "0.82 0.36 -0.44", "force_constant_eV/Å²": 11.5, "own_wavenumber_cm⁻¹": 340, "quartiles_cm⁻¹": [380, 380, 380]}, {"axis": "-0.57 0.58 -0.58", "force_constant_eV/Å²": 9.45, "own_wavenumber_cm⁻¹": 309, "quartiles_cm⁻¹": [270, 350, 350]}]}], "bonds_by_method_with_64_sites_and_one_k_point_Å": {"mean from Al#1 to Ge#3, Ge#2 and Ge#4": {"r²SCAN": 2.441, "HSE06": 2.444, "PBEsol": 2.443, "RPBE": 2.434}}, "host_crystal": {"primitive_cell_Å": ["0.0000 2.8289 -2.8289", "-2.8285 -2.8288 0.0000", "0.0000 2.8289 2.8289"], "supercell_matrices": {"64 sites": [[2, 4, 2], [2, 0, 2], [2, 0, -2]]}}, "run_times": ["r²SCAN relaxation, force constants and local modes, in VASP, in the small cell, on a 2×2×2 k-mesh (64 atoms): 3,342 s on 32 vCPUs (Intel Xeon).", "r²SCAN relaxation and displacements, in VASP, in the small cell (64 atoms): 1,317 s on 16 vCPUs (AMD EPYC).", "HSE06 relaxation and displacements, in VASP, in the small cell (64 atoms): 2,737 s on 32 vCPUs (AMD EPYC).", "PBEsol relaxation and displacements, in VASP, in the small cell (64 atoms): 558 s on 16 vCPUs (AMD EPYC).", "RPBE relaxation and displacements, in VASP, in the small cell (64 atoms): 695 s on 16 vCPUs (AMD EPYC).", "r²SCAN single point at another spin, in VASP, in the small cell (64 atoms): 261 s on 32 vCPUs (AMD EPYC)."]}